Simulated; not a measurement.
{"material": "amorphous SiO₂/largely crystalline HfO₂ with an oxide layer of 50% Ce and 50% Dy", "family": "dipole layers between amorphous silica and largely crystalline hafnia", "design": {"dopant": "Ce", "codopant": "Dy", "share": 50}, "added_cations_1e14_per_cm2": {"Ce": 3.63, "Dy": 3.63}, "method": "Learned potentials made this structure. NEP89 quenched the two films, and PET-MAD relaxed them, and then, with every mass set to 25 u, melted the middle of the stack at 5000 K, held it at 3200 K for 4.5 ps, cooled it to 1400 K in 9 ps and then to 100 K, and relaxed it. r²SCAN in our DFT code at 500 eV (PAW, Γ point, dipole correction) then relaxed it for up to 12 steps, towards 0.12 eV/Å. Atoms tagged 0 stayed where the potentials put them, and those tagged 2 moved as one body. The undoped stacks' and crystalline oxides' values were calculated beforehand in our DFT code, with the same PAW files. A threshold shift is the vacuum step of a blank, which is the same stack with a layer of HfO₂, less this stack's. The learned potential is poor for open 4f shells, so it melted Y in place of Dy, and only the DFT relaxation tells the two apart. There Dy is trivalent, with its 4f electrons held in the core, so their levels are left out of the gap.", "check_against_measurements": "This method missed its check: for six elements, differences between mean shifts were 0.32 V off, where 0.25 was allowed and predicting no change gives 0.44. That supports a large change's direction, and not its size. The other quantities are unchecked. No measured shift was compared for Ce. Measured with Dy alone, in other stacks: about −0.25 V from a 1 nm cap, of which an unknown share reached the interface (Van Elshocht et al., Journal of Vacuum Science and Technology B 27, 209, 2009).", "limits": "There is no silicon channel, gate metal or fixed charge, and the layer was put at the interface by hand. The potentials have no explicit long-range electrostatics. PET-MAD's energies favour large dipoles more than r²SCAN's do, so it probably exaggerates differences between layers. The slab's free faces can set its gap. The melt's height is fixed by an assumed volume for each oxide, which the added thickness mostly repeats.", "note": "This is one small glass. Its step scatters from glass to glass by 0.6 to 1.2 V, depending on the layer, so only the mean of many is a prediction. A state's shares are as our DFT code divides it among the atoms, and another division would give other shares.", "caution": "Some of these results are doubtful; see the notes after them.", "zero_of_the_shifts": "The blank only adds HfO₂ to HfO₂, which should shift nothing, yet its vacuum step lies 0.26 ± 0.05 V from that of the stack with no layer, for an unknown cause. So the zero of these shifts is unsure by about that much, and those from the blank were mostly more negative than the measured ones.", "threshold_shift_of_all_cells_V": {"mean": -0.493, "standard_error": 0.064, "cells": 121, "mean_from_the_stack_with_no_layer": -0.224}, "r2SCAN": {"vacuum_step_hafnia_less_silica_eV": -1.688, "slab_gap_eV": 1.518, "highest_filled_state_shares": {"O": 0.95, "Si": 0.0, "Hf": 0.04, "Dy": 0.0, "Ce": 0.0}, "lowest_empty_state_shares": {"O": 0.04, "Si": 0.0, "Hf": 0.0, "Dy": 0.0, "Ce": 0.96}, "threshold_shift_V": 0.027, "largest_force_left_eV_per_angstrom": 0.815, "dopants": {"Ce": {"effective_coordination_number": 5.41, "oxygen_bond_angstrom": 2.253, "share_of_its_oxygens_on_Si": 0.21, "share_of_its_oxygens_on_Hf": 0.79}, "Dy": {"effective_coordination_number": 5.4, "oxygen_bond_angstrom": 2.255, "share_of_its_oxygens_on_Si": 0.55, "share_of_its_oxygens_on_Hf": 0.55}}, "Si_O_Si_bridges": 42, "oxygens_on_one_Si": 12, "O_O_bonds": 0}, "structure_from_the_learned_potentials": {"cell_angstrom": [10.5, 10.5, 29.0], "elements": "O O O O O O Si O O O O Si O Si O O O O O O Si Si O O O Si O O Si Si O O Si O O O Si Si O O O Si O Si O Si O O O O O Si Si Si O O Si Si O Si O Si O Si O O O Si O O O Si O Hf Hf O O Hf O Hf Hf O O Hf O O Hf O O O O O Hf Hf Hf O O O O O O Hf O Hf O O O Hf O Hf O Hf Hf Hf O O Hf O O O O O O Hf O O O O O O O O Hf O O O Hf Hf O O Hf Hf O O O O O Dy O O O O Ce O O O Dy Dy Ce Ce Ce O O Dy O O", "tags": "0111001010010010101010111001010000101100101101000110011100100100110111011222112211222222211111112221222212221112211111212111122211211221212221111111111111111111111111", "positions_angstrom": [[5.513, 0.102, 5.399], [9.729, 0.454, 9.563], [9.925, 5.831, 12.069], [6.089, 7.588, 10.508], [1.048, 9.253, 6.163], [4.401, 6.578, 8.288], [4.328, 3.478, 9.518], [0.268, 1.223, 5.358], [4.559, 2.094, 10.251], [9.171, 1.807, 7.344], [7.974, 6.078, 5.23], [4.524, 4.927, 12.27], [6.774, 4.021, 6.208], [9.333, 6.546, 7.972], [4.386, 0.029, 11.786], [2.059, 8.61, 8.477], [9.724, 9.318, 11.698], [5.366, 3.629, 8.29], [9.448, 6.599, 9.57], [2.837, 3.448, 8.85], [4.981, 7.775, 9.301], [8.251, 4.642, 6.009], [4.37, 4.628, 10.673], [5.443, 8.37, 13.258], [7.483, 9.837, 18.203], [6.03, 10.327, 8.414], [4.247, 4.987, 6.246], [6.33, 0.199, 9.933], [10.263, 1.562, 8.497], [2.125, 8.571, 10.079], [8.074, 7.434, 7.417], [4.642, 2.486, 5.991], [9.298, 1.867, 5.724], [9.106, 3.44, 5.287], [0.066, 1.304, 11.822], [2.879, 0.58, 5.898], [5.4, 0.973, 11.034], [2.43, 6.617, 13.951], [4.71, 0.629, 7.873], [7.489, 8.835, 5.303], [2.21, 1.327, 13.428], [4.408, 0.924, 6.283], [1.152, 7.496, 10.835], [1.185, 2.215, 12.538], [7.22, 0.104, 7.36], [6.046, 2.461, 13.429], [5.75, 8.758, 8.176], [9.016, 5.047, 7.398], [2.831, 7.26, 6.342], [1.85, 3.128, 11.376], [1.556, 9.992, 10.637], [1.318, 0.357, 6.279], [1.547, 7.996, 7.069], [1.538, 3.636, 9.845], [2.333, 8.191, 13.584], [1.1, 5.163, 9.954], [7.268, 7.373, 5.984], [4.265, 6.544, 6.666], [5.803, 5.9, 12.407], [5.257, 3.793, 6.677], [1.049, 0.831, 7.816], [6.259, 7.441, 12.134], [5.643, 7.14, 6.023], [7.098, 10.354, 5.748], [6.429, 1.735, 12.025], [3.716, 8.275, 10.238], [0.276, 7.023, 7.352], [0.0, 10.481, 10.909], [7.74, 7.653, 12.833], [0.247, 2.885, 9.245], [8.124, 0.929, 5.086], [0.105, 6.224, 10.669], [2.299, 9.895, 20.209], [0.509, 1.844, 23.483], [0.51, 7.099, 23.481], [5.762, 2.997, 23.905], [5.793, 7.214, 19.994], [5.877, 3.36, 18.574], [9.263, 8.248, 23.906], [9.26, 9.684, 22.377], [0.417, 0.553, 19.795], [9.259, 4.774, 20.314], [2.255, 8.246, 23.907], [7.509, 7.1, 23.486], [7.509, 0.594, 21.897], [4.009, 0.594, 21.895], [2.26, 4.433, 22.384], [5.76, 8.248, 23.914], [9.26, 5.806, 23.855], [5.787, 4.669, 20.234], [4.127, 9.913, 18.238], [4.141, 7.283, 18.083], [5.802, 8.626, 18.445], [0.852, 1.149, 15.181], [7.59, 0.765, 19.659], [2.211, 7.142, 19.855], [7.513, 3.321, 22.09], [4.01, 5.846, 21.899], [0.513, 5.837, 21.902], [3.093, 6.238, 15.415], [0.511, 3.311, 22.092], [4.009, 7.096, 23.486], [5.757, 0.556, 23.851], [2.259, 9.681, 22.376], [0.345, 2.917, 13.781], [0.51, 8.561, 22.083], [2.262, 5.804, 23.856], [5.761, 4.437, 22.38], [4.108, 2.144, 18.2], [4.072, 0.729, 19.765], [0.459, 9.802, 18.166], [5.759, 9.685, 22.382], [9.263, 4.435, 22.384], [7.567, 5.982, 19.74], [4.037, 4.739, 18.371], [9.321, 7.179, 19.62], [6.928, 8.005, 14.811], [5.772, 9.912, 20.192], [2.258, 2.993, 23.913], [2.256, 3.379, 16.501], [4.01, 3.319, 22.095], [0.66, 6.953, 17.715], [0.489, 4.283, 18.33], [4.041, 6.122, 19.852], [2.069, 1.819, 19.657], [9.259, 0.554, 23.85], [4.011, 8.568, 22.097], [0.509, 0.587, 21.898], [5.833, 1.897, 20.014], [7.382, 2.069, 17.987], [7.509, 5.847, 21.902], [9.474, 1.902, 19.389], [0.429, 5.882, 19.728], [9.26, 2.996, 23.91], [5.758, 5.806, 23.854], [9.496, 4.433, 15.997], [7.51, 1.85, 23.479], [2.409, 3.426, 18.57], [7.509, 8.568, 22.095], [2.258, 0.552, 23.848], [4.009, 1.846, 23.48], [9.14, 3.158, 17.673], [9.211, 9.982, 20.279], [2.267, 4.652, 20.243], [0.839, 6.218, 14.26], [8.826, 8.168, 15.454], [10.143, 1.807, 16.615], [9.109, 4.379, 13.856], [2.584, 0.392, 15.811], [7.538, 4.579, 18.273], [3.182, 5.679, 12.838], [7.309, 7.197, 17.984], [2.312, 8.614, 18.242], [4.834, 3.598, 13.165], [5.447, 3.756, 16.501], [5.663, 8.417, 16.271], [4.008, 2.108, 15.974], [0.998, 5.251, 16.258], [5.094, 5.848, 16.404], [10.152, 8.224, 13.429], [9.157, 8.393, 17.773], [7.389, 3.177, 13.929], [6.669, 6.115, 15.072], [3.723, 9.999, 13.648], [5.278, 1.337, 14.37], [0.048, 10.042, 14.429]]}, "structure_after_r2SCAN": {"cell_angstrom": [10.5, 10.5, 29.0], "elements": "O O O O O O Si O O O O Si O Si O O O O O O Si Si O O O Si O O Si Si O O Si O O O Si Si O O O Si O Si O Si O O O O O Si Si Si O O Si Si O Si O Si O Si O O O Si O O O Si O Hf Hf O O Hf O Hf Hf O O Hf O O Hf O O O O O Hf Hf Hf O O O O O O Hf O Hf O O O Hf O Hf O Hf Hf Hf O O Hf O O O O O O Hf O O O O O O O O Hf O O O Hf Hf O O Hf Hf O O O O O Dy O O O O Ce O O O Dy Dy Ce Ce Ce O O Dy O O", "tags": "0111001010010010101010111001010000101100101101000110011100100100110111011222112211222222211111112221222212221112211111212111122211211221212221111111111111111111111111", "positions_angstrom": [[5.513, 0.102, 5.399], [9.826, 0.581, 9.719], [10.147, 5.684, 11.974], [6.166, 7.371, 10.31], [1.048, 9.253, 6.163], [4.401, 6.578, 8.288], [4.332, 3.33, 9.485], [0.268, 1.223, 5.358], [4.408, 1.889, 10.182], [9.171, 1.807, 7.344], [7.974, 6.078, 5.23], [4.998, 4.812, 12.149], [6.774, 4.021, 6.208], [9.333, 6.546, 7.972], [4.663, 0.028, 12.009], [2.059, 8.61, 8.477], [9.924, 9.689, 11.979], [5.366, 3.629, 8.29], [9.459, 6.674, 9.576], [2.837, 3.448, 8.85], [4.997, 7.758, 9.25], [8.251, 4.642, 6.009], [4.647, 4.413, 10.647], [5.874, 8.072, 12.997], [8.066, 10.042, 17.59], [6.03, 10.327, 8.414], [4.247, 4.987, 6.246], [6.34, 0.109, 9.936], [10.263, 1.562, 8.497], [2.197, 8.622, 10.068], [8.074, 7.434, 7.417], [4.642, 2.486, 5.991], [9.298, 1.867, 5.724], [9.106, 3.44, 5.287], [0.542, 1.519, 11.933], [2.879, 0.58, 5.898], [5.438, 0.951, 10.995], [3.078, 6.727, 13.762], [4.71, 0.629, 7.873], [7.489, 8.835, 5.303], [2.711, 2.037, 13.534], [4.408, 0.924, 6.283], [1.196, 7.582, 10.893], [1.491, 2.641, 12.628], [7.22, 0.104, 7.36], [6.59, 2.425, 13.159], [5.75, 8.758, 8.176], [9.016, 5.047, 7.398], [2.831, 7.26, 6.342], [1.94, 3.517, 11.344], [1.683, 10.042, 10.674], [1.318, 0.357, 6.279], [1.547, 7.996, 7.069], [1.531, 3.768, 9.77], [3.059, 8.357, 13.622], [1.15, 5.324, 9.688], [7.268, 7.373, 5.984], [4.265, 6.544, 6.666], [6.396, 5.626, 12.181], [5.257, 3.793, 6.677], [1.049, 0.831, 7.816], [6.664, 7.207, 11.84], [5.643, 7.14, 6.023], [7.098, 10.354, 5.748], [6.569, 1.918, 11.638], [3.786, 8.304, 10.227], [0.276, 7.023, 7.352], [0.218, 10.73, 11.03], [8.15, 7.597, 12.346], [0.272, 2.924, 9.213], [8.124, 0.929, 5.086], [0.179, 6.266, 10.6], [2.885, 9.986, 19.538], [1.113, 1.898, 22.86], [1.114, 7.153, 22.858], [6.366, 3.051, 23.281], [6.391, 7.332, 19.438], [6.423, 3.43, 18.008], [9.867, 8.303, 23.282], [9.864, 9.738, 21.754], [0.978, 0.851, 19.071], [9.806, 4.781, 19.522], [2.859, 8.301, 23.284], [8.113, 7.154, 22.863], [8.113, 0.649, 21.273], [4.613, 0.649, 21.271], [2.864, 4.487, 21.761], [6.364, 8.302, 23.29], [9.864, 5.86, 23.231], [6.321, 4.75, 19.648], [4.758, 10.014, 17.641], [4.827, 7.409, 17.501], [6.422, 8.796, 17.884], [1.594, 1.479, 15.325], [8.161, 0.885, 19.143], [2.856, 7.266, 19.269], [8.117, 3.375, 21.466], [4.614, 5.9, 21.276], [1.117, 5.892, 21.278], [3.716, 6.2, 15.174], [1.115, 3.366, 21.469], [4.613, 7.151, 22.862], [6.361, 0.611, 23.228], [2.863, 9.736, 21.753], [0.646, 3.329, 13.853], [1.114, 8.616, 21.46], [2.866, 5.858, 23.232], [6.365, 4.491, 21.757], [4.665, 2.27, 17.549], [4.626, 0.846, 19.158], [1.11, 9.958, 17.516], [6.363, 9.739, 21.759], [9.867, 4.489, 21.76], [8.102, 6.172, 19.167], [4.599, 4.844, 17.742], [9.893, 7.272, 19.171], [7.715, 8.06, 14.279], [6.381, 9.995, 19.609], [2.862, 3.048, 23.289], [2.646, 3.419, 15.993], [4.614, 3.374, 21.472], [1.205, 7.177, 17.206], [1.218, 4.591, 17.879], [4.648, 6.202, 19.252], [2.769, 1.963, 19.281], [9.863, 0.608, 23.226], [4.615, 8.622, 21.473], [1.113, 0.642, 21.275], [6.362, 1.983, 19.434], [8.091, 2.296, 17.581], [8.113, 5.901, 21.278], [9.878, 2.075, 19.368], [1.109, 6.15, 19.161], [9.864, 3.05, 23.286], [6.362, 5.86, 23.231], [9.938, 4.446, 15.909], [8.114, 1.905, 22.856], [2.988, 3.497, 18.049], [8.113, 8.623, 21.472], [2.862, 0.606, 23.225], [4.613, 1.901, 22.857], [9.741, 3.532, 17.739], [9.87, 10.029, 19.551], [2.942, 4.768, 19.678], [1.464, 6.446, 13.911], [9.55, 8.311, 15.008], [11.315, 1.972, 17.24], [9.269, 4.693, 13.739], [3.327, 0.576, 15.572], [7.939, 4.819, 17.704], [3.791, 5.802, 12.637], [7.932, 7.409, 17.431], [2.935, 8.75, 17.631], [5.256, 3.548, 13.196], [6.065, 3.92, 15.924], [6.286, 8.617, 15.597], [4.496, 2.513, 15.177], [1.405, 5.229, 15.743], [5.837, 5.976, 15.963], [11.142, 8.632, 13.37], [9.801, 8.629, 17.398], [7.951, 3.128, 13.503], [7.611, 6.176, 14.711], [4.731, 9.839, 13.967], [6.043, 1.262, 14.176], [0.79, 10.381, 14.518]]}, "notes_on_the_results": {"known_limit": "Where our DFT code holds a lanthanide's 4f shell in the core, it uses pslibrary's PAW files with an added f projector. That projector was set by agreement with VASP, so a repeat in VASP isn't wholly independent. "}, "run_times": ["melt and quench of 2 cells with the learned potential PET-MAD, 64 runs (166 atoms): 2,069 to 6,482 s each on 4 vCPUs (AMD EPYC, Intel Xeon).", "r²SCAN relaxation in our DFT code, 128 runs (166 atoms): 449 to 12,205 s each on 16 vCPUs (AMD EPYC, Intel Xeon).", "HSE06 single point in our DFT code, 3 runs (166 atoms): 586 to 864 s each on 16 vCPUs (AMD EPYC, Intel Xeon)."]}